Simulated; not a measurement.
{"material": "amorphous Si₆₅Zr₁₉Mg₁₆ oxynitride with 53% N", "family": "silicate glasses and oxynitrides", "design": {"base": "Si", "second": "Mg", "second_percent": 16, "third": "Zr", "third_percent": 19, "fourth": null, "fourth_percent": 0, "nitrogen": 53}, "nominal_atomic_percent": {"Mg": 6.52, "N": 31.41, "O": 27.85, "Si": 26.48, "Zr": 7.74}, "method": "One cell of this glass, which learned potentials quenched from the melt and DFT then relaxed. One cell's values scatter about the glass's. Springs kept the hot anions from pairing. So fast a quench leaves more disorder than a real glass has, and the composition may really crystallise or unmix. VASP then calculated the cells in r²SCAN+rVV10 at one k-point, without spin. A cell counts as relaxed if no force is over 0.15 eV/Å. A learned potential proposes how the ions follow a strain or a field, and directions in which it slides are pinned. That can leave one cell's modulus a fifth too high. The moduli are Voigt's averages, an upper bound. Neighbours are counted within 1.32 times the cation's usual distance to its three nearest anions, and their means are over the cations. The mean bond length averages each kind of bond's median. The formation energy is from the elements' crystals and molecules, whose runs had their own cutoff and k-meshes, with no correction. The electrons' responses are plain r²SCAN's. The spectrum is of independent electrons on a finer mesh, with the empty bands raised by HSE06's shift. Tauc's line is fitted where α is 30,000 to 200,000 per cm, and no gap is given where it ends well below the cells' lowest transitions. The index is at 633 nm, from ε∞ in a finite field, with that spectrum's dispersion.", "check_against_measurements": {"summary": "Against measurements on dense films and bulk glasses of oxides and oxynitrides, this method's mean error, and its root-mean-square error in a change, were: density 1% low and 5% (45 cases); Young's modulus 18% low and 21% (29 cases); index 1% high and 3% (34 cases); dielectric constant κ 3% low and 37% (76 cases); Tauc gap 13% low and 23% (31 cases, and 1 with no value). Over amorphous materials of all sorts, they were 1% high and 2% for 50 bond lengths, and 1% high and 13% for 53 coordination numbers. No formation energy or thermal conductivity was compared.", "properties": {"density": {"bar": "met", "least_change_taken_as_resolved": "12%"}, "Young's modulus": {"bar": "missed, with an error in a change of 21% (23% among films), against a bar of 11% and 64% for predicting no change", "least_change_taken_as_resolved": "26%"}, "refractive index": {"bar": "missed, with an error in a change of 4.1% among films, against a bar of 3.5% and 19% for predicting no change", "least_change_taken_as_resolved": "7%"}, "dielectric constant κ": {"bar": "missed, with an error in a change of 37% (45% among films), against a bar of 15% and 90% for predicting no change", "least_change_taken_as_resolved": "45%"}, "Tauc gap": {"bar": "missed, with an error in a change of 23%, against a bar of 9% and 39% for predicting no change", "least_change_taken_as_resolved": "26%"}, "mean bond length": {"bar": "missed, with an error in a change of 2.7% among films, against a bar of 2% and 22% for predicting no change", "least_change_taken_as_resolved": "4%"}, "mean coordination number": {"bar": "missed, with an error in a change of 13% (15% among films), against a bar of 10% and 69% for predicting no change", "least_change_taken_as_resolved": "17%"}}}, "atoms_in_the_cell": {"Mg": 7, "N": 32, "O": 29, "Si": 27, "Zr": 8}, "density_g_per_cm3": 3.549, "youngs_modulus_gpa": 167.529, "mean_coordination": 4.571, "mean_bond_length_angstrom": 1.893, "formation_energy_ev_per_atom": -2.062, "static_dielectric_constant": 11.373, "refractive_index": 1.999, "tauc_gap_ev": 3.671, "bulk_modulus_gpa": 126.45, "shear_modulus_gpa": 65.482, "electronic_dielectric_constant": 3.859, "hse06_gap_between_levels_at_gamma_ev": 3.171, "failures": [], "structure_from_the_learned_potential": {"cubic_cell_side_angstrom": 10.652, "positions_angstrom": {"Mg": [[7.531, 0.47, 4.973], [9.718, 7.682, 5.78], [8.773, 8.45, 0.305], [3.387, 2.415, 1.011], [10.551, 10.278, 5.078], [6.738, 3.126, 0.614], [9.116, 4.901, 2.428]], "N": [[5.312, 0.268, 1.144], [4.229, 10.59, 3.594], [8.392, 7.785, 7.462], [10.11, 4.206, 0.802], [6.615, 1.584, 9.624], [7.422, 7.73, 1.761], [10.364, 1.436, 1.385], [9.977, 6.94, 1.129], [1.353, 10.523, 8.462], [0.551, 3.736, 8.055], [7.06, 4.64, 2.332], [2.686, 10.464, 5.98], [3.366, 8.028, 7.322], [0.344, 3.315, 4.422], [5.101, 4.195, 4.364], [0.157, 1.365, 6.445], [4.949, 9.887, 9.185], [4.698, 6.85, 9.128], [4.959, 5.795, 6.322], [9.151, 1.262, 4.041], [1.351, 0.656, 3.701], [5.855, 6.836, 3.755], [1.152, 8.309, 2.789], [3.255, 8.032, 4.59], [9.135, 1.869, 8.776], [10.101, 5.611, 6.116], [8.885, 3.074, 6.286], [0.075, 5.74, 3.442], [7.822, 5.024, 7.751], [9.31, 9.858, 2.143], [6.881, 9.936, 3.408], [1.343, 2.344, 10.314]], "O": [[5.091, 3.004, 1.747], [0.701, 7.769, 8.348], [2.669, 0.255, 1.287], [7.377, 6.867, 9.782], [1.32, 5.792, 10.109], [8.765, 9.642, 5.686], [1.773, 3.025, 2.155], [3.426, 4.32, 10.603], [6.263, 9.049, 6.081], [2.668, 2.148, 7.252], [5.168, 3.103, 7.187], [2.99, 5.181, 7.91], [2.723, 8.363, 9.9], [9.225, 7.877, 3.747], [7.485, 10.605, 7.627], [8.702, 10.231, 9.955], [5.397, 6.274, 0.905], [7.522, 5.269, 5.128], [4.001, 1.808, 9.863], [0.837, 8.598, 5.775], [3.817, 8.568, 2.002], [7.658, 1.394, 1.677], [1.981, 5.103, 5.575], [6.3, 1.906, 3.65], [2.974, 2.299, 4.511], [6.211, 4.483, 9.813], [2.833, 6.278, 2.255], [0.471, 9.452, 10.562], [9.712, 6.003, 9.233]], "Si": [[5.898, 5.605, 4.934], [8.307, 6.479, 8.473], [9.088, 0.895, 2.361], [2.462, 8.696, 5.941], [7.71, 9.158, 6.855], [0.481, 2.92, 0.993], [10.429, 5.716, 0.095], [9.911, 2.239, 5.145], [10.484, 7.208, 2.729], [1.309, 8.96, 9.203], [10.066, 2.6, 7.558], [4.063, 6.448, 7.533], [7.926, 0.653, 9.037], [5.968, 6.106, 10.024], [4.071, 8.576, 8.888], [2.735, 7.719, 3.017], [5.164, 0.647, 10.018], [5.89, 3.479, 3.071], [8.118, 8.813, 2.837], [2.938, 0.55, 4.464], [1.753, 0.783, 7.072], [8.587, 4.799, 6.263], [1.519, 2.383, 3.641], [6.516, 6.39, 2.228], [3.981, 10.213, 1.936], [0.522, 5.014, 4.834], [6.349, 0.664, 2.47]], "Zr": [[6.751, 3.294, 8.215], [0.837, 10.11, 1.922], [2.588, 3.203, 9.024], [3.775, 3.935, 5.917], [10.64, 0.787, 9.86], [3.146, 6.182, 0.316], [5.271, 8.728, 4.411], [0.858, 5.704, 7.804]]}}, "structure_relaxed_by_dft": {"cubic_cell_side_angstrom": 10.635, "positions_angstrom": {"Mg": [[7.502, 0.51, 4.976], [9.694, 7.696, 5.772], [8.698, 8.422, 0.279], [3.371, 2.4, 0.998], [10.519, 10.275, 5.063], [6.717, 3.103, 0.624], [9.081, 4.901, 2.396]], "N": [[5.314, 0.216, 1.128], [4.24, 10.578, 3.567], [8.401, 7.801, 7.48], [10.086, 4.21, 0.779], [6.604, 1.576, 9.63], [7.407, 7.712, 1.765], [10.328, 1.437, 1.379], [9.958, 6.953, 1.104], [1.376, 10.523, 8.447], [0.576, 3.735, 8.046], [7.022, 4.619, 2.322], [2.701, 10.453, 5.966], [3.37, 8.015, 7.313], [0.357, 3.313, 4.425], [5.055, 4.192, 4.342], [0.162, 1.371, 6.45], [5.0, 9.851, 9.146], [4.707, 6.825, 9.1], [4.939, 5.778, 6.295], [9.146, 1.257, 4.045], [1.356, 0.663, 3.707], [5.832, 6.83, 3.744], [1.134, 8.301, 2.785], [3.244, 8.026, 4.585], [9.109, 1.892, 8.782], [10.067, 5.617, 6.096], [8.872, 3.084, 6.287], [0.065, 5.719, 3.41], [7.791, 5.044, 7.738], [9.288, 9.852, 2.15], [6.864, 9.909, 3.424], [1.34, 2.314, 10.3]], "O": [[5.083, 2.917, 1.769], [0.738, 7.758, 8.332], [2.661, 0.27, 1.293], [7.378, 6.848, 9.793], [1.335, 5.782, 10.088], [8.74, 9.624, 5.666], [1.769, 3.031, 2.142], [3.43, 4.301, 10.601], [6.237, 9.006, 6.105], [2.688, 2.166, 7.216], [5.221, 3.1, 7.142], [3.009, 5.145, 7.882], [2.748, 8.37, 9.898], [9.202, 7.854, 3.746], [7.492, 0.002, 7.581], [8.691, 10.199, 9.917], [5.381, 6.266, 0.901], [7.491, 5.24, 5.105], [3.992, 1.779, 9.839], [0.828, 8.603, 5.764], [3.782, 8.539, 1.993], [7.61, 1.404, 1.711], [1.949, 5.142, 5.601], [6.282, 1.887, 3.707], [2.99, 2.302, 4.488], [6.209, 4.461, 9.795], [2.819, 6.246, 2.274], [0.493, 9.449, 10.544], [9.714, 5.998, 9.197]], "Si": [[5.869, 5.587, 4.913], [8.301, 6.478, 8.465], [9.055, 0.903, 2.362], [2.456, 8.687, 5.939], [7.697, 9.157, 6.856], [0.472, 2.921, 0.984], [10.423, 5.72, 0.079], [9.899, 2.244, 5.146], [10.453, 7.194, 2.714], [1.333, 8.962, 9.186], [10.053, 2.614, 7.559], [4.063, 6.431, 7.511], [7.907, 0.659, 9.026], [5.962, 6.078, 10.006], [4.093, 8.551, 8.872], [2.709, 7.698, 3.024], [5.164, 0.626, 9.999], [5.867, 3.456, 3.084], [8.102, 8.8, 2.84], [2.947, 0.549, 4.445], [1.766, 0.795, 7.05], [8.555, 4.809, 6.251], [1.521, 2.388, 3.63], [6.5, 6.373, 2.225], [3.972, 10.179, 1.914], [0.505, 5.018, 4.818], [6.288, 0.652, 2.499]], "Zr": [[6.791, 3.265, 8.204], [0.835, 10.098, 1.916], [2.591, 3.198, 9.015], [3.755, 3.907, 5.925], [10.618, 0.779, 9.836], [3.148, 6.175, 0.335], [5.264, 8.703, 4.423], [0.874, 5.701, 7.756]]}}, "run_times": ["melt and quench on the learned potential PET-MAD-S 1.6 (with VASP's single points, to correct its pressure), 6 runs (95 to 103 atoms): 3,046 to 8,708 s each on 4 vCPUs (AMD EPYC, Intel Xeon).", "r²SCAN+rVV10 relaxation in VASP, 6 runs (95 to 103 atoms): 302 to 521 s each on 16 vCPUs (AMD EPYC, Intel Xeon).", "r²SCAN response to a field in VASP, 4 runs (101 to 103 atoms): 626 to 1,457 s each on 16 vCPUs (AMD EPYC, Intel Xeon).", "r²SCAN+rVV10 force constants in VASP, 4 runs (101 to 103 atoms): 419 to 707 s each on 16 vCPUs (AMD EPYC, Intel Xeon).", "r²SCAN+rVV10 elastic constants in VASP, 6 runs (95 to 103 atoms): 604 to 907 s each on 16 vCPUs (AMD EPYC, Intel Xeon).", "HSE06 levels in VASP, 4 runs (101 to 103 atoms): 98 to 171 s each on 16 vCPUs (AMD EPYC, Intel Xeon).", "r²SCAN optical spectrum in VASP, 4 runs (101 to 103 atoms): 503 to 692 s each on 16 vCPUs (AMD EPYC, Intel Xeon)."]}